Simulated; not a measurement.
{"formula": "Ba2NiZrS5", "space_group": "Cmc2_1", "property": "altermagnetism and spin splitting", "method": {"name": "r²SCAN+rVV10", "program": "dft", "known_error": "Its classing of a given order agreed with a second analysis for all 137 antiferromagnets in our tests, so it is as sure as the calculated order and structure."}, "notes": ["The remaining notes are on the crystal's structure and ground state.", "r²SCAN's large moments can open a gap in a chalcogenide or pnictide of Fe, Co or Ni that is really a metal, as FeSe is, though a real gap may also be over twice as wide.", "r²SCAN+rVV10 can choose the wrong magnetic order, or give one to a crystal that really has none."], "structure": {"cell": {"a": 4.028, "b": 17.356, "c": 12.574}, "sites": [["Ba", "4a", 0, 0.1223, 0], ["Ba", "4a", 0, 0.1184, 0.364], ["Ni", "4a", 0, 0.4375, 0.1098], ["Zr", "4a", 0, 0.1964, 0.6922], ["S", "4a", 0, 0.0466, 0.6879], ["S", "4a", 0, 0.3019, 0.3254], ["S", "4a", 0, 0.3101, 0.053], ["S", "4a", 0, 0.3392, 0.6825], ["S", "4a", 0, 0.4972, 0.9505]], "relaxed_in": "r²SCAN+rVV10", "starting_structure": "a calculated one from the Alexandria database"}, "values": {"is_altermagnet": false, "largest_spin_moment_within_a_sphere_μB": 1.3, "best_other_order_less_best_altermagnet_meV_per_magnetic_atom": -51}, "ground_state": {"method": "r²SCAN+rVV10", "program": "dft", "energy_above_hull_meV_per_atom": 55, "magnetic_order": "antiferromagnetic"}, "notes_on_the_results": {"notes": ["In the calculated order, spins are opposed in all of the Ni–Ni pairs at 4.03 Å. The real crystal's pattern can be another.", "It isn't an altermagnet, since a translation takes one spin's atoms to the other's, which makes the two spins' bands the same at every k-point. Of the orders that were searched, the best altermagnet lies 51 meV per Ni higher. That compares the best order of each sort on the structure and k-points of the search's rougher runs, and so leaves out what each gains by relaxing."]}}